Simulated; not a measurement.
{"formula": "La3Cu2In", "space_group": "P4/mmm", "property": "orbital make-up of the electronic states", "method": {"name": "r²SCAN, with Löwdin's projections of the states", "program": "our DFT code", "known_error": "In our tests on 61 crystals, our DFT code and VASP agreed within 0.05 eV on a centre and 1 point on a share nine times in ten, but another choice of orbitals often changes a share by 10 to 60% of itself, and typically moves a centre by 0.1 eV, or by 0.3 for an early metal's d and 0.7 for a metal's p."}, "notes": ["Our DFT code projects the states on free atoms' orbitals, made orthogonal by Löwdin's method, and our own script averages over energy, so counts and shares are approximate.", "A shell's centre is the mean energy of the middle 80% of its filled states, over all its element's atoms, and its marks are the means around their 10% and 90% points. Its count includes its share of the bonds, so a formally empty shell has one too.", "Energies are from the Fermi level, and states are counted down to −12 eV, or −17 for La 5d, In 5s and In 5p. A shell may have gaps between its marks, so its centre is a mean and needn't be a level. Weight in a distant band can pull a mark far out, and the centre too.", "Densities of states are of both spins, and are converged to about 5%, except beside narrow peaks and in dips. Those at the Fermi level are averaged over about 0.1 eV, so beside a steep edge they take in its tail.", "The rest of the states lies in shells that aren't named, such as most elements' outer s, or in no orbital, as between the atoms. Most metals' empty p shells aren't projected on, so their neighbours' counts and shares take in part of that weight.", "The d shell of La is wide enough to take in part of the neighbours' states, so its weight in the filled states and at the Fermi level can be too high.", "The f shell of La is empty in the free atom, so its count is mixed in from other states, and its weight in the filled states and at the Fermi level depends much on the projection.", "These states are calculated without spin–orbit coupling, which would split In 5p."], "caution": "The crystal's structure or ground state is in some doubt; see the notes after the results.", "structure": {"cell": {"a": 3.681, "c": 11.684}, "sites": [["La", "1a", 0, 0, 0], ["La", "2g", 0, 0, 0.3086], ["Cu", "2h", 0.5, 0.5, 0.151], ["In", "1d", 0.5, 0.5, 0.5]], "relaxed_in": "r²SCAN", "starting_structure": "a calculated one from the Alexandria database"}, "values": {"filled_shells": {"La 5d": {"electrons_per_atom": 2.3, "centre_eV": -1.78, "lower_mark_eV": -4.1, "upper_mark_eV": -0.2}, "La 4f": {"electrons_per_atom": 0.2, "centre_eV": -1.28, "lower_mark_eV": -3.3, "upper_mark_eV": -0.1}, "Cu 3d": {"electrons_per_atom": 9.7, "centre_eV": -3.02, "lower_mark_eV": -3.3, "upper_mark_eV": -2.7}, "In 5s": {"electrons_per_atom": 1.2, "centre_eV": -5.29, "lower_mark_eV": -6.4, "upper_mark_eV": -3.0}, "In 5p": {"electrons_per_atom": 1.9, "centre_eV": -1.47, "lower_mark_eV": -4.1, "upper_mark_eV": -0.4}}, "states_at_the_fermi_level_per_eV_per_atom": 0.8, "mean_states_per_eV_per_atom_in_ranges_from_the_fermi_level": {"−1.5 to 0 eV": 0.73, "−0.3 to 0 eV": 0.86, "0 to 0.3 eV": 0.98, "0 to 1.5 eV": 1.07}, "shares_at_the_fermi_level_percent": {"La 5d": 66, "In 5p": 7, "La 4f": 7, "Cu 3d": 5, "In 5s": 1, "the rest": 14}, "states_at_the_fermi_level_per_eV_per_atom_of_its_element": {"La 5d": 1.06, "La 4f": 0.11, "Cu 3d": 0.12, "In 5s": 0.048, "In 5p": 0.36}}, "ground_state": {"method": "r²SCAN", "program": "our DFT code", "energy_above_hull_meV_per_atom": 68, "magnetic_order": "ferromagnetic", "kind_of_order_is_decided_in_this_method": false}, "notes_on_the_results": {"notes": ["Within 1.5 eV of the Fermi level the density of states, per eV and atom and averaged over about 0.1 eV, is highest (1.76) at the upper end of that range. Within 1.5 eV of the Fermi level it is lowest (0.41) at the lower end of that range.", "The remaining notes are on the crystal's structure and ground state.", "The magnetic order is undecided, since a rougher run with opposed spins, which are slight within the atomic spheres, ended near or below parallel spins and wasn't followed up. DFT often gives a metal weak moments that the real one lacks, so this one's may not be real."]}, "run_times": {"this_property": ["Our DFT code, r²SCAN single point with density of states, 2 runs (6 atoms, 1,944-point k-mesh for the density of states, spin-polarised): 34 s (300 k-points) and 34 s (1,125 k-points) on 16 vCPUs (AMD EPYC)."]}}